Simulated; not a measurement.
{"formula": "RuAuZn", "space_group": "P4/nmm", "property": "plasma frequency and Fermi velocity", "method": {"name": "r²SCAN", "program": "The DFT code and BoltzTraP2 26.3.1", "known_error": "In our tests on 28 metals, its plasma frequencies missed the measured ones by 13% in the median and were mostly too high, most of all in the magnets Fe and FeSn, at 1.7 and 2.6 times the measured."}, "notes": ["BoltzTraP2 interpolated the bands from 546 irreducible k-points. The sums over the Fermi surface are at 300 K, without spin–orbit coupling. The plasma frequency is Drude's, unscreened. All electrons are taken to have one mean free path λ, which isn't calculated. Correlations that make electrons heavier are left out."], "structure": {"origin_choice": 2, "cell": {"a": 2.8, "c": 11.422}, "sites": [["Ru", "2c", 0.25, 0.25, 0.071], ["Au", "2c", 0.25, 0.25, 0.3996], ["Zn", "2c", 0.25, 0.25, 0.7703]], "relaxed_in": "r²SCAN", "starting_structure": "a calculated one from the Alexandria database"}, "values": {"plasma_frequency_eV": 5.28, "rms_fermi_velocity_1e5_m_per_s": 6.03, "resistivity_times_mean_free_path_1e-16_ohm_m2": 11.7, "lowest_plasma_frequency_eV": 3.05, "highest_plasma_frequency_eV": 6.1, "resistivity_times_mean_free_path_along_best_axis_1e-16_ohm_m2": 8.78, "resistivity_times_mean_free_path_along_worst_axis_1e-16_ohm_m2": 33.9}, "ground_state": {"method": "r²SCAN", "program": "dft", "energy_above_hull_meV_per_atom": 43, "magnetic_order": "none"}, "notes_on_the_results": {"notes": ["The plasma frequency is 6.10 eV in the ab plane and 3.05 along c, with a root mean square of 5.28. On their own k-mesh, these sums have 0.44 states per eV and atom at the Fermi level.", "The resistivity times λ is 8.78 × 10⁻¹⁶ Ω m² in the ab plane and 33.9 along c, with a harmonic mean of 11.7."]}, "run_times": {"this_property": ["r²SCAN single point with band energies, 4 runs (6 atoms, 484 k-points): from 8 s (bands at 98 k-points) to 20 s (bands at 320 k-points) on 4 vCPUs (AMD EPYC), summing to 54 s.", "r²SCAN single point with band energies (6 atoms, 484 k-points, bands at 546 k-points): 8 s on 16 vCPUs (AMD EPYC).", "BoltzTraP2, band interpolation and Boltzmann transport, 3 runs (6 atoms, 7 bands): from 11 s (98 irreducible k-points) to 13 s (546 irreducible k-points) on 4 vCPUs (Intel Xeon), summing to 35 s.", "Together these used 8.1 vCPU-minutes."]}}